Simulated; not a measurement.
{"formula": "Hf5Si3", "space_group": "P6_3/mcm", "property": "vacancy", "of": {"defect": "Si vacancy", "charge": 0}, "method": {"name": "r²SCAN supercell, relaxed in a fixed cell", "program": "dft", "known_error": "In 25 pure metals the vacancy's energy was 0.3 eV from the measured one on average and up to 1.1 eV off; no alloy or metallic compound was checked, and of magnetic compounds only two oxides, whose O vacancies were 0.3 and 0.9 eV too high."}, "notes": ["It is in a supercell of 48 atoms that repeats every 9.6 Å.", "Its cell was run without spin, so no moment was looked for.", "In the compound the chemical potential of Si is at most its element's, and wherever it is lower, the vacancy costs less by as much.", "The values leave out spin–orbit coupling."], "values": {"formation_energy_with_its_atom_put_in_its_element_eV": 4.11, "the_same_with_no_atom_moved_eV": 4.27, "element_as": "Si (space group Fd-3m)", "change_of_net_moment_muB": null}, "structure": {"cell": {"a": 7.863, "c": 5.479}, "sites": [["Hf", "4d", "1/3", "2/3", 0], ["Hf", "6g", 0.2529, 0, 0.25], ["Si", "6g", 0.6096, 0, 0.25]], "relaxed_in": "r²SCAN", "starting_structure": "a calculated one from the Materials Project"}, "ground_state": {"method": "r²SCAN", "program": "dft", "energy_above_hull_meV_per_atom": 38, "magnetic_order": "none"}, "notes_on_the_results": {"notes": ["Relaxing moves the nearest atoms: 9 Hf by between 0.07 Å inwards and 0.11 Å outwards; 2 Si by 0.01 Å outwards on average.", "A learned potential (PET-OMat) gave DFT its first guess, and found no other low minimum by pushing the atoms around this vacancy."]}, "run_times": {"this_property": ["The learned potential PET-OMat, relaxations of a supercell with a vacancy (47 atoms, 1 defect position): 22 s on 16 vCPUs (AMD EPYC).", "r²SCAN relaxation in a fixed cell, 2 runs (3×3×3 k-mesh, 4 steps): 53 s (48 atoms) and 88 s (47 atoms) on 16 vCPUs (AMD EPYC).", "r²SCAN single point, 3 runs: from 14 s (16 atoms, 588 k-points) to 5.0 min (47 atoms, 196 k-points) on 16 vCPUs (AMD EPYC), summing to 6.0 min.", "r²SCAN single point (16 atoms, 81 k-points): 20 s on 4 vCPUs (AMD EPYC).", "Together these used 2.3 vCPU-hours.", "Its runs, timed or not, include those on the perfect crystal, but not any shared ones behind its element's energy."]}}